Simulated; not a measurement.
{"series": "The cleavage of rutile-type RuO2", "what_changes": "the plane", "about": "These values are gathered from the members' own records, and the series may have further members that aren't given here. A pair of members is compared in the methods that have both. The methods disagree on it if two put it in opposite orders, each by more than any stated margin, and it's otherwise too close to tell if one is within that margin. Signs are counted likewise. A percentage is null where the mean size is within the margin. Agreement between methods doesn't show that they're right.", "quantities": [{"quantity": "the lowest relaxed work of separation, in J/m²", "methods_and_checks": ["The work of separation is the energy to part the crystal at a cut, per unit area, and so is the sum of the two new faces' energies. The rigid one moves the two sides apart with no atom relaxed, and the traction is its slope with the opening. r²SCAN relaxed a member in VASP 6.6.1 (a patched build), and any other functional is a single point on its structures, strained to its own lattice but for HSE06 and r²SCAN+rVV10. The main method missed its check against published measurements, most of them taken from abstracts or at second hand: Griffith's toughness was off by 64% (1.3 MPa√m) at the median of 12 measured planes of metallic crystals, and too low in 9, as plastic flow adds to the real one, and the order was right in 60% of the pairs whose measurements differ by over 30%. The plane of lowest toughness was one that is seen to cleave most readily in 36 of 47 crystals."], "members": [{"member": "(1 0 0)", "note": "So no moments are included. ", "r2SCAN": 3.52, "PBEsol": 3.32, "RPBE": 2.09, "r2SCAN+rVV10": 4.1}, {"member": "(1 1 0)", "note": "So no moments are included. ", "r2SCAN": 2.81, "PBEsol": 2.63, "RPBE": 1.722, "r2SCAN+rVV10": 3.34}, {"member": "(0 0 1)", "note": "So no moments are included. ", "r2SCAN": 3.98, "PBEsol": 3.92, "RPBE": 2.63, "r2SCAN+rVV10": 4.51}, {"member": "(1 0 1)", "note": "No wider cell was searched. So no moments are included. ", "r2SCAN": 3.1, "PBEsol": 3.02, "RPBE": 1.921, "r2SCAN+rVV10": 3.63}], "agreement": {"margin": 0.03, "all methods": {"on_each_member's_sign": {"agree": 4, "disagree": 0}, "on_each_pair's_order": {"agree": 6, "disagree": 0}}, "PBEsol against r2SCAN": {"on_each_member's_sign": {"agree": 4, "disagree": 0}, "on_each_pair's_order": {"agree": 6, "disagree": 0}, "mean_difference": -0.13, "mean_absolute_difference_as_percent_of_the_mean_size": 3.9, "mean_absolute_difference_in_changes_between_members_as_percent_of_their_mean_size": 13.2}, "RPBE against r2SCAN": {"on_each_member's_sign": {"agree": 4, "disagree": 0}, "on_each_pair's_order": {"agree": 6, "disagree": 0}, "mean_difference": -1.26, "mean_absolute_difference_as_percent_of_the_mean_size": 37.6, "mean_absolute_difference_in_changes_between_members_as_percent_of_their_mean_size": 30.5}, "r2SCAN+rVV10 against r2SCAN": {"on_each_member's_sign": {"agree": 4, "disagree": 0}, "on_each_pair's_order": {"agree": 6, "disagree": 0}, "mean_difference": 0.542, "mean_absolute_difference_as_percent_of_the_mean_size": 16.2, "mean_absolute_difference_in_changes_between_members_as_percent_of_their_mean_size": 3.8}}}, {"quantity": "the rigid work of separation, in J/m²", "methods_and_checks": ["The work of separation is the energy to part the crystal at a cut, per unit area, and so is the sum of the two new faces' energies. The rigid one moves the two sides apart with no atom relaxed, and the traction is its slope with the opening. r²SCAN relaxed a member in VASP 6.6.1 (a patched build), and any other functional is a single point on its structures, strained to its own lattice but for HSE06 and r²SCAN+rVV10. The main method missed its check against published measurements, most of them taken from abstracts or at second hand: Griffith's toughness was off by 64% (1.3 MPa√m) at the median of 12 measured planes of metallic crystals, and too low in 9, as plastic flow adds to the real one, and the order was right in 60% of the pairs whose measurements differ by over 30%. The plane of lowest toughness was one that is seen to cleave most readily in 36 of 47 crystals."], "members": [{"member": "(1 0 0)", "note": "So no moments are included. ", "r2SCAN": 4.37, "PBEsol": 4.14, "RPBE": 2.95, "r2SCAN+rVV10": 4.94}, {"member": "(1 1 0)", "note": "So no moments are included. ", "r2SCAN": 3.34, "PBEsol": 3.13, "RPBE": 2.25, "r2SCAN+rVV10": 3.86}, {"member": "(0 0 1)", "note": "So no moments are included. ", "r2SCAN": 5.23, "PBEsol": 5.14, "RPBE": 3.85, "r2SCAN+rVV10": 5.77}, {"member": "(1 0 1)", "note": "No wider cell was searched. So no moments are included. ", "r2SCAN": 3.87, "PBEsol": 3.76, "RPBE": 2.69, "r2SCAN+rVV10": 4.4}], "agreement": {"margin": 0.03, "all methods": {"on_each_member's_sign": {"agree": 4, "disagree": 0}, "on_each_pair's_order": {"agree": 6, "disagree": 0}}, "PBEsol against r2SCAN": {"on_each_member's_sign": {"agree": 4, "disagree": 0}, "on_each_pair's_order": {"agree": 6, "disagree": 0}, "mean_difference": -0.16, "mean_absolute_difference_as_percent_of_the_mean_size": 3.8, "mean_absolute_difference_in_changes_between_members_as_percent_of_their_mean_size": 8.4}, "RPBE against r2SCAN": {"on_each_member's_sign": {"agree": 4, "disagree": 0}, "on_each_pair's_order": {"agree": 6, "disagree": 0}, "mean_difference": -1.27, "mean_absolute_difference_as_percent_of_the_mean_size": 30.2, "mean_absolute_difference_in_changes_between_members_as_percent_of_their_mean_size": 19.3}, "r2SCAN+rVV10 against r2SCAN": {"on_each_member's_sign": {"agree": 4, "disagree": 0}, "on_each_pair's_order": {"agree": 6, "disagree": 0}, "mean_difference": 0.54, "mean_absolute_difference_as_percent_of_the_mean_size": 12.8, "mean_absolute_difference_in_changes_between_members_as_percent_of_their_mean_size": 2.6}}}, {"quantity": "the peak of the rigid traction, in GPa", "methods_and_checks": ["The work of separation is the energy to part the crystal at a cut, per unit area, and so is the sum of the two new faces' energies. The rigid one moves the two sides apart with no atom relaxed, and the traction is its slope with the opening. r²SCAN relaxed a member in VASP 6.6.1 (a patched build), and any other functional is a single point on its structures, strained to its own lattice but for HSE06 and r²SCAN+rVV10. The main method missed its check against published measurements, most of them taken from abstracts or at second hand: Griffith's toughness was off by 64% (1.3 MPa√m) at the median of 12 measured planes of metallic crystals, and too low in 9, as plastic flow adds to the real one, and the order was right in 60% of the pairs whose measurements differ by over 30%. The plane of lowest toughness was one that is seen to cleave most readily in 36 of 47 crystals."], "members": [{"member": "(1 0 0)", "note": "So no moments are included. ", "r2SCAN": 37.3, "PBEsol": 36.8, "RPBE": 28.0, "r2SCAN+rVV10": 39.3}, {"member": "(1 1 0)", "note": "So no moments are included. ", "r2SCAN": 31.4, "PBEsol": 30.9, "RPBE": 23.0, "r2SCAN+rVV10": 33.5}, {"member": "(0 0 1)", "note": "So no moments are included. ", "r2SCAN": 46.7, "PBEsol": 47.7, "RPBE": 37.6, "r2SCAN+rVV10": 48.5}, {"member": "(1 0 1)", "note": "No wider cell was searched. So no moments are included. ", "r2SCAN": 38.3, "PBEsol": 39.5, "RPBE": 30.2, "r2SCAN+rVV10": 40.2}], "agreement": {"margin": 0.3, "all methods": {"on_each_member's_sign": {"agree": 4, "disagree": 0}, "on_each_pair's_order": {"agree": 6, "disagree": 0}}, "PBEsol against r2SCAN": {"on_each_member's_sign": {"agree": 4, "disagree": 0}, "on_each_pair's_order": {"agree": 6, "disagree": 0}, "mean_difference": 0.3, "mean_absolute_difference_as_percent_of_the_mean_size": 2.1, "mean_absolute_difference_in_changes_between_members_as_percent_of_their_mean_size": 14.1}, "RPBE against r2SCAN": {"on_each_member's_sign": {"agree": 4, "disagree": 0}, "on_each_pair's_order": {"agree": 6, "disagree": 0}, "mean_difference": -8.72, "mean_absolute_difference_as_percent_of_the_mean_size": 22.7, "mean_absolute_difference_in_changes_between_members_as_percent_of_their_mean_size": 9.2}, "r2SCAN+rVV10 against r2SCAN": {"on_each_member's_sign": {"agree": 4, "disagree": 0}, "on_each_pair's_order": {"agree": 6, "disagree": 0}, "mean_difference": 1.95, "mean_absolute_difference_as_percent_of_the_mean_size": 5.1, "mean_absolute_difference_in_changes_between_members_as_percent_of_their_mean_size": 2.1}}}, {"quantity": "Griffith's toughness at its least, in MPa√m", "methods_and_checks": ["The work of separation is the energy to part the crystal at a cut, per unit area, and so is the sum of the two new faces' energies. The rigid one moves the two sides apart with no atom relaxed, and the traction is its slope with the opening. r²SCAN relaxed a member in VASP 6.6.1 (a patched build), and any other functional is a single point on its structures, strained to its own lattice but for HSE06 and r²SCAN+rVV10. The main method missed its check against published measurements, most of them taken from abstracts or at second hand: Griffith's toughness was off by 64% (1.3 MPa√m) at the median of 12 measured planes of metallic crystals, and too low in 9, as plastic flow adds to the real one, and the order was right in 60% of the pairs whose measurements differ by over 30%. The plane of lowest toughness was one that is seen to cleave most readily in 36 of 47 crystals."], "members": [{"member": "(1 0 0)", "note": "So no moments are included. ", "r2SCAN": 0.9}, {"member": "(1 1 0)", "note": "So no moments are included. ", "r2SCAN": 0.8}, {"member": "(0 0 1)", "note": "So no moments are included. ", "r2SCAN": 1.26}, {"member": "(1 0 1)", "note": "No wider cell was searched. So no moments are included. ", "r2SCAN": 1.05}]}]}